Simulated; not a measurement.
{"formula": "SrBi2O4", "space_group": "C2/m", "property": "point defect", "of": {"defect": "Sr vacancy"}, "method": {"name": "r²SCAN+rVV10 supercell at one k-point, searched from several starting structures in PBEsol, corrected for its size, and set against HSE06's band edges", "program": "VASP 6.6.1, with our DFT code for the band edges and the permittivity, and pydefect 0.10.1 for the correction", "known_error": "This sort of defect wasn't checked systematically, but donors' levels deeper than 0.1 eV were 0.4 eV from measured ones on average, and anion vacancies' 0.6 eV; formation energies were 0.5 eV off for Schottky and Frenkel pairs, nearly all in halides, and a like calculation of neutral oxygen vacancies was 0.8 eV off."}, "notes": ["Charges from +2 to −2 were calculated, in a supercell of 56 atoms whose images lie 10.5 Å apart. There, at one mean-value k-point, away from Γ, VASP relaxed 34 defect structures with PBEsol, and then, with r²SCAN+rVV10, the best at each charge that the defect held. A relaxation stops, often at its first step in the second functional, once it is predicted to gain under 4 meV more in the first or 8 meV in the second, and that gain is counted. One that runs out of steps may have up to 50 meV left. The size correction (after Kumagai and Oba) uses a static permittivity of 9 to 26 by axis.", "The remaining notes are on the crystal's structure and ground state.", "Without spin–orbit coupling, a wide gap in r²SCAN+rVV10 of an oxide of Bi is typically within about 10% of the measured edge of absorption.", "With spin–orbit coupling a gap in r²SCAN+rVV10 is usually too narrow, so it needn't be nearer the real one than the gap without."], "caution": "Some of these results are doubtful; see the notes after them.", "structure": {"cell": {"a": 19.22, "b": 4.328, "c": 5.991, "beta": 93.55}, "sites": [["Sr", "4i", 0.2349, 0, 0.2605], ["Bi", "4i", 0.101, 0, 0.8121], ["Bi", "4i", 0.4248, 0, 0.7258], ["O", "4i", 0.0914, 0, 0.1713], ["O", "4i", 0.2056, 0, 0.8501], ["O", "4i", 0.3267, 0, 0.5764], ["O", "4i", 0.4057, 0, 0.0739]], "relaxed_in": "r²SCAN+rVV10", "starting_structure": "a calculated one from the Materials Project"}, "values": {"stable_charges": null, "transition_levels": null, "formation_energy_with_fermi_level_at_valence_band_top_eV": null, "formation_energy_with_fermi_level_in_mid_gap_eV": null}, "ground_state": {"method": "r²SCAN+rVV10", "program": "our DFT code", "energy_above_hull_meV_per_atom": 0, "magnetic_order": "none"}, "notes_on_the_results": {"notes": ["The band edges are HSE06's, by our DFT code, 3.7 eV apart. Aligned by the mean electrostatic potential, HSE06's valence-band top lies 0.52 eV below r²SCAN+rVV10's, and its conduction-band bottom 0.18 eV above r²SCAN+rVV10's, whose gap is 3.03 eV with the supercell's settings. These values leave out spin–orbit coupling, which narrows the ground state's gap by 0.17 eV. Unless it is said below, a deep level stays put while those edges move, so its depth changes by that edge's shift.", "The defect's levels aren't settled, since at a charge of +2 and 0 the whole cell rearranged. Started from the same rearrangement, the perfect supercell gains nothing that matters in PBEsol, so the rearrangement is the defect's own, and reaches too far for this cell.", "The study goes on without counting those runs of the defect, so none of the numbers below is settled. As the Fermi level rises through the gap, the defect's charge goes from +2 to 0, then −1, then −2. (+2/0) isn't settled: at a charge of +1, a further electron may well be held like the one before it, but this method can't show by how much. Whatever that state's energy, the charges +2 and 0 cross 0.91 eV above the valence-band top and 2.82 eV below the conduction-band bottom. The charge of 0 may not be stable at all, since the state at a charge of +1 may lie lower. (0/−1) isn't settled: it comes out 1.00 eV above the valence-band top and 2.73 eV below the conduction-band bottom, but would move towards the trapped hole's level by as much as that one is too deep. The crossing (0/−2) doesn't depend on that, and lies 1.13 eV above the valence-band top. (−1/−2) lies 1.25 eV above the valence-band top and 2.48 eV below the conduction-band bottom: its hole traps itself on a single O (one with 1 Bi and 2 Sr neighbours). That comes from the closed shell's own orbital, counted from the band edge, which avoids the self-interaction that spreads such a carrier. This level moves with that edge, so HSE06's shift is no part of its depth.", "At a charge of −2, its 7 nearest O (at first 2.49 to 2.78 Å away) move by 0.1 to 0.7 Å outwards. At a charge of 0, one O atom nearby moves 2.2 Å, and then has 1 O at 1.50 Å. At a charge of +2, with two unpaired electrons and 55% of the atoms' spin on two O, one Bi atom nearby moves 3.4 Å, into the empty site, and then has 6 O at 2.18 to 2.54 Å, and two O have formed a bond of 1.33 Å. At a charge of −1 the defect has the trapped hole. 75% of its orbital is on one O. The O's bond to Bi, of 2.00 Å, lengthens by 0.12 Å, and its 2 bonds to Sr, of 2.40 Å, lengthen by 0.12 Å. The O moves 0.42 Å out of the plane of those three.", "Formation energy, not settled: 2.63 eV with the Fermi level in mid-gap (2.29 eV at the valence-band top and −1.10 eV at the conduction-band bottom), under the conditions of growth that favour the defect most, with a chemical potential, counted from the element at 0 K, of −5.50 eV for Sr, in equilibrium with O₂ gas at 1000 K and 1 bar and solid Bi₂O₃ from the Materials Project. Under the conditions that favour it least, it costs 1.60 eV more. Where the energy is below zero, the defect would form until it had moved the Fermi level.", "At a charge of −1 the defect can capture an electron from the conduction-band bottom, which frees 2.48 eV. Its luminescence isn't settled, since its levels aren't, so these numbers are only for information. The atoms then move, by 4.3 amu^½ Å in mass-weighted distance, and give 0.84 eV to phonons, so the emission peaks at 1.64 eV. Of that relaxation, 0.25 eV is the correction for the cell's size, mostly for the ions' polarisation beyond it. The motion and its forces are only those within the cell. By the forces that set off that motion, the phonons' mean energy is 46 meV, and so the Huang–Rhys factor is 18. That makes the band 0.46 eV wide at half its height in the cold, and 0.55 eV at 300 K. The two states' parabolas cross 0.80 eV up, which is the classical barrier to capture without light. Any error in HSE06's gap passes into these energies.", "At a charge of +2 and 0 at least one starting structure didn't settle, or rearranged the whole cell, and is left out. At a charge of 0 or above, the vacancy's holes can bond the anions around it in many ways. So further starting structures brought those anions together, or moved one towards the empty site. The most promising new structures, if any, were also relaxed in r²SCAN+rVV10, and count where it finds them clearly lower. A still lower one isn't ruled out.", "These further numbers aren't settled. States at a charge of +2 and 0 aren't counted, since the whole cell rearranged. A state at a charge of +1 isn't counted, since this method can't put a further, loosely held hole on the same footing as the trapped first one. If they are counted, then by r²SCAN+rVV10's own states, at +2, +1, 0, −1 and −2, without the trapped one, (+2/0) lies 1.20 eV above the valence-band top, (0/−2) lies 1.32 eV above the valence-band top and the metastable (+2/+1) lies 1.32 eV above the valence-band top.", "Each charge's spin was chosen at a k-point that splits degenerate levels, and in PBEsol unless another came close there, so a higher one may be the true one. At a charge of +2 it has in effect become Bi on Sr's site beside a vacancy of Bi. No barrier to that change was calculated, so a plain vacancy may persist, with other levels. Only the nearest neighbours are listed, so longer bonds may be left out."]}, "run_times": {"this_property": ["Our DFT code, r²SCAN single point, 2 runs (14 atoms): 7 s (36 k-points) and 18 s (160 k-points) on 4 vCPUs (AMD EPYC).", "Our DFT code, r²SCAN single point with band energies (14 atoms, 36 k-points, bands at 94 k-points): 7 s on 16 vCPUs (AMD EPYC).", "Our DFT code, r²SCAN single point with band energies, 3 runs (14 atoms): from 8 s (100 k-points, bands at 4 k-points) to 13 s (36 k-points, bands at 32 k-points) on 4 vCPUs (AMD EPYC), summing to 32 s.", "Our DFT code, HSE06 single point with band energies (14 atoms, 25 k-points, bands at 9 k-points): 52 s on 16 vCPUs (AMD EPYC).", "Our DFT code, r²SCAN DFPT Γ-point phonons, permittivity and Born charges with their ground state (14 atoms, 36 k-points, further k-points of its own for the field's response): 56 s on 4 vCPUs (AMD EPYC 9R45).", "pydefect, finite-size charge corrections, 39 runs: 2 to 5 s each on 4 vCPUs, summing to 97 s.", "Its runs, timed or not, include those on the perfect crystal, and any on an element, but not those behind its hull of competing phases."]}}